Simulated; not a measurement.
{"formula": "Cr(SeO3)F", "space_group": "P-1", "property": "orbital make-up of the electronic states", "method": {"name": "r²SCAN+U (U = 1 eV on Cr), with Löwdin's projections of the states", "program": "our DFT code", "known_error": "In our tests on eleven compounds of Cr to Ni, VASP's U, which acts on other orbitals than our DFT code's, gave the d states 1 to 9 points more of the valence edge, in one made the lowest empty state another band's, and moved the d states' centre up by up to 0.4 eV and the anion's p down by up to 0.6 in the five where those were compared, while another choice of orbitals often changes a share by 10 to 60% of itself."}, "notes": ["Our DFT code projects the states on free atoms' orbitals, made orthogonal by Löwdin's method, and our own script averages over energy, so counts and shares are approximate.", "A shell's centre is the mean energy of the middle 80% of its filled states, over all its element's atoms, and its marks are the means around their 10% and 90% points. Its count includes its share of the bonds, so a formally empty shell has one too.", "What a shell has below the lowest energy that is counted, as in the 2s bands of N, O and F, is left out, so its count can be short.", "Energies are from the valence-band top, and states are counted down to −12 eV. A shell may have gaps between its marks, so its centre is a mean and needn't be a level. Weight in a distant band can pull a mark far out, and the centre too.", "The U lowers the filled states of the shell that it acts on and raises the empty ones, so these figures depend on its size.", "The shares of the highest filled and the lowest empty state are means over any states that are degenerate with them. Those within 0.3 eV can differ, since a flatter band nearby can outweigh that state.", "The rest of the states lies in shells that aren't named, such as most elements' outer s, or in no orbital, as between the atoms. Most metals' empty p shells aren't projected on, so their neighbours' counts and shares take in part of that weight.", "These states are calculated without spin–orbit coupling, which would split Se 4p.", "The remaining notes are on the crystal's structure and ground state.", "In our tests on oxides, the gap in r²SCAN with a U missed measured ones by 0.5 eV on average, and was about as often too wide as too narrow.", "r²SCAN+U can choose the wrong magnetic order, or give one to a crystal that really has none."], "structure": {"cell": {"a": 3.886, "b": 6.267, "c": 6.313, "alpha": 101.98, "beta": 89.93, "gamma": 101.75}, "sites": [["Cr", "2i", 0.0721, 0.2163, 0.1795], ["Se", "2i", 0.205, 0.7778, 0.3295], ["O", "2i", 0.0389, 0.1181, 0.8541], ["O", "2i", 0.1214, 0.2691, 0.4952], ["O", "2i", 0.2135, 0.5297, 0.1779], ["F", "2i", 0.4273, 0.7944, 0.8167]], "relaxed_in": "r²SCAN+U (U = 1 eV on Cr)", "starting_structure": "a calculated one from the Open Quantum Materials Database"}, "values": {"filled_shells": {"Cr 3d": {"electrons_per_atom": 4.0, "centre_eV": -2.34, "lower_mark_eV": -5.9, "upper_mark_eV": -0.3}, "Se 4p": {"electrons_per_atom": 2.1, "centre_eV": -5.23, "lower_mark_eV": -6.8, "upper_mark_eV": -1.4}, "O 2p": {"electrons_per_atom": 4.9, "centre_eV": -3.28, "lower_mark_eV": -6.8, "upper_mark_eV": -0.9}, "F 2p": {"electrons_per_atom": 5.6, "centre_eV": -4.48, "lower_mark_eV": -6.2, "upper_mark_eV": -2.3}}, "shares_within_0.3_eV_of_the_valence_band_top_percent": {"O 2p": 49, "Cr 3d": 38, "Se 4p": 5, "F 2p": 2, "the rest": 6}, "shares_within_0.3_eV_of_the_conduction_band_bottom_percent": {"Cr 3d": 73, "O 2p": 7, "Se 4p": 5, "F 2p": 3, "the rest": 13}, "shares_of_the_highest_filled_state_percent": {"O 2p": 54, "Cr 3d": 29, "Se 4p": 6, "F 2p": 2, "the rest": 8}, "shares_of_the_lowest_empty_state_percent": {"Cr 3d": 78, "Se 4p": 4, "O 2p": 3, "F 2p": 3, "the rest": 13}}, "ground_state": {"method": "r²SCAN+U", "program": "our DFT code", "energy_above_hull_meV_per_atom": 0, "magnetic_order": "antiferromagnetic"}, "run_times": {"this_property": ["Our DFT code, r²SCAN+U single point with density of states (24 atoms, 80 k-points, 720-point k-mesh for the density of states, spin-polarised): 90 s on 16 vCPUs (AMD EPYC)."]}}